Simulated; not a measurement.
{"formula": "K4Ni3O6", "space_group": "P1", "property": "band gap and magnetic moments under pressure", "method": {"name": "r²SCAN+U (U = 2.4 eV on Ni), from cells of slightly less and more volume with the shape and atoms relaxed, at 0 K", "program": "dft", "known_error": "In our tests of r²SCAN on nine mostly stiff crystals without moments, the gap's dE/d ln V was on average 1.0 eV from the measured one and its dE/dP 7 meV per GPa, though a soft crystal's error per GPa can be many times that, and those tests say nothing of a magnet's slopes."}, "notes": ["The remaining notes are on the crystal's structure and ground state.", "In our tests on oxides, the gap in r²SCAN with a U missed measured ones by 0.5 eV on average, and was about as often too wide as too narrow.", "r²SCAN+U can choose the wrong magnetic order, or give one to a crystal that really has none.", "With a U, an order of the d orbitals can distort a crystal far more than it really does."], "caution": "Some of these results are doubtful; see the notes after them.", "structure": {"cell": {"a": 5.387, "b": 5.428, "c": 7.769, "alpha": 89.03, "beta": 88.28, "gamma": 68.44}, "sites": [["K", "1a", 0, 0, 0], ["K", "1a", 0.0225, 0.0316, 0.5078], ["K", "1a", 0.6586, 0.672, 0.2611], ["K", "1a", 0.6993, 0.7037, 0.7784], ["Ni", "1a", 0.3012, 0.3093, 0.223], ["Ni", "1a", 0.3516, 0.3512, 0.8925], ["Ni", "1a", 0.375, 0.3902, 0.5608], ["O", "1a", 0.0801, 0.4804, 0.0439], ["O", "1a", 0.1285, 0.5504, 0.3958], ["O", "1a", 0.2178, 0.6254, 0.7295], ["O", "1a", 0.48, 0.0749, 0.0479], ["O", "1a", 0.5269, 0.1497, 0.4003], ["O", "1a", 0.6168, 0.2207, 0.7354]], "relaxed_in": "r²SCAN+U (U = 2.4 eV on Ni)", "starting_structure": "a calculated one from the Materials Project"}, "values": {"gap_slope_with_pressure_meV_per_GPa": -15.6, "gap_slope_with_log_volume_eV": 0.64, "least_direct_gap_slope_with_log_volume_eV": 0.56, "log_moment_slope_with_log_volume": 0.27, "hydrostatic_bulk_modulus_GPa": 40.9}, "ground_state": {"method": "r²SCAN+U", "program": "dft", "energy_above_hull_meV_per_atom": 1, "band_gap_eV": 0.86, "magnetic_order": "antiferromagnetic"}, "notes_on_the_results": {"notes": ["With 2% less and more volume (steps of 0.02 in ln V), and the shape and atoms relaxed, in the same magnetic order, the pressure changes by +0.86 and −0.77 GPa, which is a bulk modulus of 40.9 GPa. Each 1% of volume changes a by 0.36%, b by 0.41% and c by 0.28%, and the angles too.", "The r²SCAN+U gap changes by −13 meV when squeezed and by +12 meV when stretched, so dE/d ln V is 0.64 eV and dE/dP is −15.6 meV per GPa.", "The least direct gap changes by −12 meV when squeezed and by +11 meV when stretched, so its dE/d ln V is 0.56 eV and its dE/dP is −13.8 meV per GPa.", "The integral of the spin density's size, which is 0.20 μB per atom, changes by −0.54% when squeezed and by +0.55% when stretched, so d ln m/d ln V is 0.27.", "A slope of under 1 eV in the volume is within the method's error, so even its sign is unsure.", "The remaining notes are on the crystal's structure and ground state.", "The crystal's relaxation began in space group C2/m with 13 atoms in the primitive cell, and didn't keep that symmetry."]}, "run_times": {"this_property": ["r²SCAN+U relaxation in a fixed cell, 11 runs (26 atoms, 112 k-points, spin-polarised): from 2.2 min (2 steps) to 4.8 min (7 steps) on 16 vCPUs (AMD EPYC), summing to 43 min.", "r²SCAN+U single point with band energies, 3 runs (26 atoms, 112 k-points, bands at 77 k-points, spin-polarised): 2.6 to 3.3 min each on 16 vCPUs (AMD EPYC), summing to 9.0 min.", "Together these used 14 vCPU-hours."]}}